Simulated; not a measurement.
{"material": "amorphous Tb₀.₈Si₀.₂O₁.₆ on SiGe", "family": "amorphous insulators on silicon, germanium and other cubic channels", "design": {"channel": "SiGe", "host": "Tb", "guest": "Si", "share": 0.2, "nitrogen": 0}, "what": "one periodic stack of amorphous Tb₀.₈Si₀.₂O₁.₆ and SiGe(001), with two interfaces", "formula": "Tb36Ge44O88Si53", "method": "A stack is periodic, with two abrupt interfaces on SiGe(001), and has no native oxide, interlayer, hydrogen or fixed charge. The insulator has just enough extra anions to take the electrons of the faces' cut bonds. The channel is an unstrained, ordered cell of eight atoms, and not a random alloy. The insulator was melted and quenched between the faces by the learned potential PET-MAD, with every mass set to 25 u, under restraints that keep the channel whole, its back bonds free of anions, the anions apart and the film unpolarised. Then r²SCAN relaxed it for up to about eight steps at one k-point, with the channel's inner planes held, and lined up the two sides by the potentials at their atoms. The insulator's edges are medians over 6 cells of the glass alone, which PET-MAD quenched and r²SCAN relaxed. They are from PBE0 with 1/ε∞ of exact exchange, in one snapshot of PET-MAD's zero-point and 300 K vibrations. The channel's edges are HSE06's at r²SCAN's lattice, with the valence edge raised as spin–orbit coupling raises r²SCAN's. The code is our DFT code, but for the channel's lattice and spin–orbit shift and the glass's ε∞, which are VASP's.", "check_against_measurements": {"summary": "This method failed its check, against internal photoemission from one group on 12 channels and photoemission from seven groups on silicon. Between channels, a change in the insulator's conduction edge over the channel's valence edge was 0.68 eV off (root mean square), where 0.5 was allowed and predicting no change gives 0.70. A change of insulator was 0.69 eV off for electrons, against 0.64, and 0.87 for holes, against 0.92. Without silica, both were about twice as far off as predicting no change. Against internal photoemission, the conduction edges of insulators other than silica lay 0.5 eV too low on silicon, on average, and 0.5 eV too high on germanium. Barriers for holes were 0.7 eV too high on average, and Al₂O₃'s and HfO₂'s on silicon 0.9 to 2.3 eV too high. Nine of the alloy channels weren't compared, SiGe among them. The channel's gap, which the barrier for electrons subtracts, is unchecked, as are the density, the permittivity and the bonds.", "properties": {}}, "known_limit": "Where our DFT code holds a lanthanide's 4f shell in the core, it uses pslibrary's PAW files with an added f projector. That projector was set by agreement with VASP, so a repeat in VASP isn't wholly independent.", "caveats": ["The potential feels no long-range field, and it sets where the ions near the interface end up, and so the interface's dipole. Melting eight pairs again in r²SCAN moved their mean barriers by up to 0.7 eV, and the standard errors leave that out.", "A stack has a gap if r²SCAN gives it over 0.3 eV at its one k-point. The others are averaged in, and the mean is unsound if they are the majority.", "The learned potential treated Tb as Y. DFT has Tb with its 4f shell in the core, so the edges leave out any 4f levels.", "By our own rule, a cell is partly crystallised if its cations' strongest Bragg peak is over half a perfect crystal's. Glassy ones have 0.15 to 0.4 of it, and some lie between.", "The hybrid's gaps of these glasses can miss those of real films by about 2 eV either way. Silica's is 9.9 eV against a measured 8.9 (Afanas'ev and Stesmans, 2000)."], "this_stack": {"electron_barrier_ev": 2.436, "hole_barrier_ev": 2.726, "r2scan_gap_at_one_k_point_ev": 1.168}, "mean_of_all_stacks": {"electron_barrier_ev": 2.383, "hole_barrier_ev": 2.779, "percent_with_a_gap": 90.0}, "partly_crystallised": false, "strongest_bragg_peak_of_the_cations": 0.173, "mean_atom_of_the_channel_faces": {"bonds_to_insulator_anions": 2.0, "bonds_to_insulator_cations": 0.0, "bonds_along_the_face": 0.0, "share_with_under_four_bonds": 0.0}, "largest_force_left_ev_angstrom": 0.051, "quench_ps": 13.8, "structure_from_learned_potential": {"lattice_angstrom": [[11.106, 0.0, 0.0], [0.0, 11.106, 0.0], [0.0, 0.0, 31.622]], "sites_fractional": [["Si", 0.9808, 0.9771, 0.4424], ["Ge", 0.2627, 0.2658, 0.4346], ["Si", 0.0309, 0.5036, 0.4376], ["Ge", 0.2372, 0.7415, 0.4403], ["Si", 0.5325, 0.0202, 0.4445], ["Ge", 0.7472, 0.2261, 0.4382], ["Si", 0.4849, 0.4677, 0.4392], ["Ge", 0.7683, 0.7697, 0.4345], ["Si", 0.1289, 0.377, 0.39], ["Ge", 0.3897, 0.1206, 0.398], ["Si", 0.1204, 0.8784, 0.3967], ["Ge", 0.3879, 0.6244, 0.3984], ["Si", 0.6242, 0.3677, 0.3958], ["Ge", 0.8872, 0.1165, 0.3942], ["Si", 0.6249, 0.8846, 0.3949], ["Ge", 0.8846, 0.6174, 0.3969], ["Si", 0.0035, 0.249, 0.3507], ["Ge", 0.2501, 0.0023, 0.3536], ["Si", 0.0037, 0.7483, 0.3521], ["Ge", 0.2539, 0.5084, 0.3505], ["Si", 0.5033, 0.2472, 0.3513], ["Ge", 0.7491, 0.0032, 0.3501], ["Si", 0.5057, 0.7529, 0.3528], ["Ge", 0.7479, 0.4998, 0.3531], ["Si", 0.1223, 0.125, 0.3073], ["Ge", 0.3778, 0.375, 0.3073], ["Si", 0.1223, 0.625, 0.3073], ["Ge", 0.3778, 0.875, 0.3073], ["Si", 0.6223, 0.125, 0.3073], ["Ge", 0.8778, 0.375, 0.3073], ["Si", 0.6223, 0.625, 0.3073], ["Ge", 0.8778, 0.875, 0.3073], ["Si", 0.0027, 0.0, 0.2634], ["Ge", 0.2472, 0.25, 0.2634], ["Si", 0.0027, 0.5, 0.2634], ["Ge", 0.2472, 0.75, 0.2634], ["Si", 0.5027, 0.0, 0.2634], ["Ge", 0.7472, 0.25, 0.2634], ["Si", 0.5027, 0.5, 0.2634], ["Ge", 0.7472, 0.75, 0.2634], ["Si", 0.1223, 0.375, 0.2195], ["Ge", 0.3778, 0.125, 0.2195], ["Si", 0.1223, 0.875, 0.2195], ["Ge", 0.3778, 0.625, 0.2195], ["Si", 0.6223, 0.375, 0.2195], ["Ge", 0.8778, 0.125, 0.2195], ["Si", 0.6223, 0.875, 0.2195], ["Ge", 0.8778, 0.625, 0.2195], ["Si", 0.0027, 0.25, 0.1756], ["Ge", 0.2472, 0.0, 0.1756], ["Si", 0.0027, 0.75, 0.1756], ["Ge", 0.2472, 0.5, 0.1756], ["Si", 0.5027, 0.25, 0.1756], ["Ge", 0.7472, 0.0, 0.1756], ["Si", 0.5027, 0.75, 0.1756], ["Ge", 0.7472, 0.5, 0.1756], ["Si", 0.1223, 0.125, 0.1317], ["Ge", 0.3778, 0.375, 0.1317], ["Si", 0.1223, 0.625, 0.1317], ["Ge", 0.3778, 0.875, 0.1317], ["Si", 0.6223, 0.125, 0.1317], ["Ge", 0.8778, 0.375, 0.1317], ["Si", 0.6223, 0.625, 0.1317], ["Ge", 0.8778, 0.875, 0.1317], ["Si", 0.0011, 0.0013, 0.0886], ["Ge", 0.2481, 0.2513, 0.0852], ["Si", 0.0038, 0.4992, 0.0858], ["Ge", 0.2506, 0.7514, 0.086], ["Si", 0.5017, 0.9988, 0.0871], ["Ge", 0.7508, 0.2507, 0.0879], ["Si", 0.4989, 0.5045, 0.0883], ["Ge", 0.7479, 0.7518, 0.0851], ["Si", 0.1226, 0.3759, 0.039], ["Ge", 0.3861, 0.1272, 0.0423], ["Si", 0.1237, 0.8836, 0.0444], ["Ge", 0.3866, 0.6309, 0.0405], ["Si", 0.6201, 0.3786, 0.0476], ["Ge", 0.8873, 0.1299, 0.0437], ["Si", 0.6185, 0.8797, 0.0404], ["Ge", 0.883, 0.6273, 0.0411], ["Si", 0.0231, 0.2285, 0.9945], ["Ge", 0.2358, 0.0223, 0.9985], ["Si", 0.0245, 0.7463, 0.0007], ["Ge", 0.2436, 0.52, 0.996], ["Si", 0.519, 0.2489, 0.0011], ["Ge", 0.7312, 0.0326, 0.0006], ["Si", 0.5312, 0.7311, 0.9946], ["Ge", 0.7322, 0.5087, 0.0008], ["O", 0.0906, 0.4382, 0.8853], ["O", 0.0483, 0.502, 0.5781], ["O", 0.2093, 0.7041, 0.6899], ["O", 0.189, 0.0555, 0.5605], ["Tb", 0.8937, 0.6199, 0.6028], ["O", 0.6363, 0.1163, 0.4638], ["Si", 0.6346, 0.9578, 0.7063], ["O", 0.3578, 0.5323, 0.7343], ["O", 0.2262, 0.9637, 0.6605], ["O", 0.738, 0.559, 0.7374], ["Tb", 0.0994, 0.5504, 0.7128], ["O", 0.4137, 0.288, 0.735], ["Tb", 0.3616, 0.8983, 0.5367], ["O", 0.8235, 0.2502, 0.4871], ["O", 0.6163, 0.3045, 0.785], ["O", 0.9865, 0.7934, 0.9543], ["O", 0.9046, 0.1153, 0.5613], ["O", 0.9115, 0.8893, 0.8569], ["Tb", 0.7621, 0.2306, 0.9245], ["Si", 0.8852, 0.3339, 0.675], ["O", 0.8212, 0.4305, 0.6431], ["O", 0.2217, 0.9866, 0.8601], ["O", 0.7469, 0.5439, 0.567], ["O", 0.983, 0.2495, 0.6491], ["O", 0.6115, 0.3352, 0.8883], ["Tb", 0.0435, 0.6017, 0.9193], ["O", 0.2705, 0.9749, 0.9464], ["O", 0.9417, 0.2592, 0.9552], ["Tb", 0.2309, 0.1422, 0.9016], ["O", 0.757, 0.4338, 0.9534], ["Tb", 0.8669, 0.0727, 0.6339], ["O", 0.9649, 0.9108, 0.617], ["Si", 0.3159, 0.8973, 0.6287], ["O", 0.7247, 0.7115, 0.6317], ["O", 0.9333, 0.8247, 0.7305], ["Tb", 0.7893, 0.7189, 0.6996], ["O", 0.5411, 0.5023, 0.4846], ["O", 0.9863, 0.7368, 0.5487], ["O", 0.3659, 0.5015, 0.8443], ["O", 0.2607, 0.3564, 0.7916], ["O", 0.5892, 0.8201, 0.711], ["Tb", 0.3963, 0.7173, 0.7168], ["O", 0.1238, 0.6404, 0.9866], ["O", 0.4954, 0.5177, 0.5711], ["O", 0.3788, 0.2025, 0.5551], ["O", 0.4127, 0.8026, 0.6494], ["O", 0.7605, 0.7531, 0.7873], ["Tb", 0.105, 0.6139, 0.5206], ["O", 0.4659, 0.0282, 0.8143], ["Tb", 0.6368, 0.4578, 0.6185], ["Tb", 0.5993, 0.8574, 0.6219], ["Si", 0.1749, 0.4345, 0.584], ["O", 0.4649, 0.9621, 0.4839], ["O", 0.1848, 0.2316, 0.48], ["Si", 0.5264, 0.7301, 0.8993], ["O", 0.2465, 0.8145, 0.5917], ["O", 0.1548, 0.2907, 0.57], ["Tb", 0.8886, 0.0242, 0.7413], ["O", 0.0013, 0.0373, 0.6878], ["Tb", 0.3717, 0.6358, 0.6054], ["O", 0.1994, 0.3431, 0.7081], ["O", 0.6312, 0.1634, 0.9818], ["Tb", 0.9254, 0.0791, 0.8407], ["O", 0.0609, 0.2067, 0.8685], ["Tb", 0.0626, 0.8383, 0.6756], ["Tb", 0.9723, 0.7828, 0.8003], ["Tb", 0.2738, 0.9952, 0.7936], ["O", 0.0098, 0.3911, 0.8128], ["O", 0.2471, 0.4667, 0.6267], ["Si", 0.0038, 0.3423, 0.8615], ["O", 0.3819, 0.2311, 0.8778], ["Tb", 0.5369, 0.8454, 0.81], ["O", 0.5002, 0.7719, 0.5643], ["Tb", 0.4268, 0.416, 0.9049], ["Tb", 0.1498, 0.1565, 0.6786], ["Tb", 0.0164, 0.2328, 0.5122], ["Tb", 0.3785, 0.4133, 0.6785], ["Tb", 0.5999, 0.2149, 0.7226], ["O", 0.6411, 0.8023, 0.8806], ["O", 0.7396, 0.1148, 0.8679], ["O", 0.4828, 0.5648, 0.6549], ["O", 0.7856, 0.0048, 0.9498], ["Tb", 0.5686, 0.1844, 0.843], ["O", 0.6688, 0.0387, 0.5948], ["O", 0.5495, 0.5875, 0.9001], ["O", 0.9652, 0.6555, 0.6683], ["O", 0.1248, 0.6183, 0.4481], ["Tb", 0.4571, 0.4544, 0.7881], ["O", 0.0815, 0.6233, 0.7751], ["Si", 0.27, 0.282, 0.7493], ["O", 0.6045, 0.2832, 0.5671], ["O", 0.4199, 0.7777, 0.8675], ["Tb", 0.5063, 0.1566, 0.6156], ["O", 0.8714, 0.1759, 0.7844], ["O", 0.7003, 0.726, 0.4803], ["O", 0.4424, 0.3217, 0.9676], ["O", 0.758, 0.9418, 0.6775], ["O", 0.8793, 0.877, 0.4533], ["O", 0.5531, 0.6403, 0.7851], ["O", 0.366, 0.8361, 0.7716], ["O", 0.2298, 0.1415, 0.7464], ["Tb", 0.8211, 0.8358, 0.9106], ["O", 0.6713, 0.029, 0.7488], ["Tb", 0.7298, 0.5049, 0.8868], ["O", 0.1395, 0.1464, 0.9771], ["Tb", 0.6192, 0.6359, 0.5307], ["O", 0.5475, 0.047, 0.6785], ["O", 0.7467, 0.5219, 0.8169], ["O", 0.0208, 0.0352, 0.4869], ["O", 0.2726, 0.5121, 0.942], ["O", 0.7859, 0.2318, 0.6929], ["Tb", 0.4388, 0.3778, 0.5308], ["Si", 0.6998, 0.6201, 0.7826], ["Si", 0.252, 0.1761, 0.5787], ["O", 0.3795, 0.3715, 0.4563], ["O", 0.0128, 0.4496, 0.4847], ["O", 0.4803, 0.7737, 0.9478], ["O", 0.1347, 0.694, 0.8689], ["O", 0.2605, 0.4951, 0.5464], ["O", 0.9436, 0.4018, 0.7159], ["O", 0.6427, 0.6407, 0.9846], ["Tb", 0.8388, 0.3689, 0.7778], ["O", 0.0351, 0.9699, 0.7888], ["O", 0.5415, 0.3084, 0.6586], ["Tb", 0.2529, 0.8311, 0.8966], ["O", 0.2882, 0.1933, 0.6285], ["Tb", 0.7194, 0.1484, 0.5384], ["O", 0.865, 0.6412, 0.8998], ["Tb", 0.0266, 0.93, 0.555], ["Tb", 0.1768, 0.5203, 0.8257], ["O", 0.2437, 0.77, 0.4966], ["O", 0.4089, 0.982, 0.6007], ["O", 0.863, 0.344, 0.8744]]}, "structure_after_r2scan": {"lattice_angstrom": [[11.106, 0.0, 0.0], [0.0, 11.106, 0.0], [0.0, 0.0, 31.622]], "sites_fractional": [["Si", 0.9807, 0.9783, 0.442], ["Ge", 0.2563, 0.2666, 0.436], ["Si", 0.0253, 0.5031, 0.4363], ["Ge", 0.2334, 0.7364, 0.4369], ["Si", 0.5306, 0.0193, 0.4415], ["Ge", 0.7484, 0.229, 0.4374], ["Si", 0.4815, 0.4675, 0.4378], ["Ge", 0.7651, 0.7742, 0.4369], ["Si", 0.126, 0.3747, 0.3902], ["Ge", 0.3833, 0.1221, 0.3986], ["Si", 0.1183, 0.877, 0.3963], ["Ge", 0.3864, 0.624, 0.3972], ["Si", 0.6234, 0.3679, 0.3957], ["Ge", 0.8883, 0.1196, 0.3942], ["Si", 0.6245, 0.8809, 0.3943], ["Ge", 0.878, 0.6198, 0.3982], ["Si", 0.0031, 0.249, 0.3497], ["Ge", 0.2485, 0.0008, 0.353], ["Si", 0.0005, 0.7469, 0.3521], ["Ge", 0.2519, 0.5058, 0.3503], ["Si", 0.5015, 0.2462, 0.3514], ["Ge", 0.7493, 0.0028, 0.3501], ["Si", 0.5048, 0.7521, 0.3518], ["Ge", 0.7467, 0.4998, 0.3526], ["Si", 0.1223, 0.125, 0.3073], ["Ge", 0.3778, 0.375, 0.3073], ["Si", 0.1223, 0.625, 0.3073], ["Ge", 0.3778, 0.875, 0.3073], ["Si", 0.6223, 0.125, 0.3073], ["Ge", 0.8778, 0.375, 0.3073], ["Si", 0.6223, 0.625, 0.3073], ["Ge", 0.8778, 0.875, 0.3073], ["Si", 0.0027, 0.0, 0.2634], ["Ge", 0.2472, 0.25, 0.2634], ["Si", 0.0027, 0.5, 0.2634], ["Ge", 0.2472, 0.75, 0.2634], ["Si", 0.5027, 0.0, 0.2634], ["Ge", 0.7472, 0.25, 0.2634], ["Si", 0.5027, 0.5, 0.2634], ["Ge", 0.7472, 0.75, 0.2634], ["Si", 0.1223, 0.375, 0.2195], ["Ge", 0.3778, 0.125, 0.2195], ["Si", 0.1223, 0.875, 0.2195], ["Ge", 0.3778, 0.625, 0.2195], ["Si", 0.6223, 0.375, 0.2195], ["Ge", 0.8778, 0.125, 0.2195], ["Si", 0.6223, 0.875, 0.2195], ["Ge", 0.8778, 0.625, 0.2195], ["Si", 0.0027, 0.25, 0.1756], ["Ge", 0.2472, 0.0, 0.1756], ["Si", 0.0027, 0.75, 0.1756], ["Ge", 0.2472, 0.5, 0.1756], ["Si", 0.5027, 0.25, 0.1756], ["Ge", 0.7472, 0.0, 0.1756], ["Si", 0.5027, 0.75, 0.1756], ["Ge", 0.7472, 0.5, 0.1756], ["Si", 0.1223, 0.125, 0.1317], ["Ge", 0.3778, 0.375, 0.1317], ["Si", 0.1223, 0.625, 0.1317], ["Ge", 0.3778, 0.875, 0.1317], ["Si", 0.6223, 0.125, 0.1317], ["Ge", 0.8778, 0.375, 0.1317], ["Si", 0.6223, 0.625, 0.1317], ["Ge", 0.8778, 0.875, 0.1317], ["Si", 0.9994, 0.0012, 0.0891], ["Ge", 0.2462, 0.2499, 0.0863], ["Si", 0.0012, 0.5007, 0.0865], ["Ge", 0.2506, 0.7505, 0.0866], ["Si", 0.4982, 0.9998, 0.0878], ["Ge", 0.7502, 0.2506, 0.0888], ["Si", 0.4985, 0.5033, 0.0893], ["Ge", 0.747, 0.7509, 0.0858], ["Si", 0.1161, 0.3711, 0.0416], ["Ge", 0.3795, 0.1245, 0.0426], ["Si", 0.1208, 0.881, 0.0454], ["Ge", 0.3832, 0.6255, 0.0412], ["Si", 0.6172, 0.3755, 0.0491], ["Ge", 0.8815, 0.1267, 0.0446], ["Si", 0.6146, 0.8771, 0.0426], ["Ge", 0.8793, 0.6264, 0.0407], ["Si", 0.0138, 0.2286, 0.9966], ["Ge", 0.2266, 0.02, 0.9993], ["Si", 0.0257, 0.7429, 0.0014], ["Ge", 0.2368, 0.5097, 0.0], ["Si", 0.5156, 0.2451, 0.0032], ["Ge", 0.7271, 0.0255, 0.0026], ["Si", 0.5283, 0.7283, 0.9978], ["Ge", 0.7259, 0.505, 0.0023], ["O", 0.0804, 0.4182, 0.8854], ["O", 0.0246, 0.5281, 0.5787], ["O", 0.1781, 0.7094, 0.6939], ["O", 0.1465, 0.0878, 0.5661], ["Tb", 0.8796, 0.6607, 0.5994], ["O", 0.6373, 0.1147, 0.4582], ["Si", 0.6026, 0.9544, 0.7051], ["O", 0.3234, 0.5258, 0.7336], ["O", 0.1924, 0.966, 0.6549], ["O", 0.7119, 0.5528, 0.7385], ["Tb", 0.0755, 0.544, 0.7119], ["O", 0.3865, 0.2805, 0.7332], ["Tb", 0.3579, 0.8931, 0.5323], ["O", 0.8184, 0.2422, 0.488], ["O", 0.5907, 0.3035, 0.7839], ["O", 0.9952, 0.7881, 0.954], ["O", 0.8838, 0.097, 0.5605], ["O", 0.8901, 0.8717, 0.8589], ["Tb", 0.7469, 0.2274, 0.9262], ["Si", 0.8595, 0.3196, 0.676], ["O", 0.7875, 0.4142, 0.6473], ["O", 0.1972, 0.977, 0.8599], ["O", 0.7364, 0.5587, 0.5692], ["O", 0.9572, 0.2409, 0.6481], ["O", 0.5943, 0.3297, 0.8891], ["Tb", 0.0384, 0.5765, 0.924], ["O", 0.2527, 0.9712, 0.9467], ["O", 0.9327, 0.2638, 0.9574], ["Tb", 0.2068, 0.1351, 0.9018], ["O", 0.7336, 0.424, 0.9555], ["Tb", 0.8388, 0.0619, 0.6319], ["O", 0.928, 0.8834, 0.6154], ["Si", 0.2851, 0.9027, 0.6234], ["O", 0.6877, 0.7015, 0.634], ["O", 0.8994, 0.8226, 0.7303], ["Tb", 0.7596, 0.7147, 0.7004], ["O", 0.5375, 0.5043, 0.4831], ["O", 0.9691, 0.7478, 0.5414], ["O", 0.3444, 0.4916, 0.8445], ["O", 0.2383, 0.3434, 0.7922], ["O", 0.5557, 0.8167, 0.7074], ["Tb", 0.3664, 0.7113, 0.715], ["O", 0.122, 0.6329, 0.9906], ["O", 0.4839, 0.5133, 0.5724], ["O", 0.3493, 0.2188, 0.5592], ["O", 0.3754, 0.8052, 0.6459], ["O", 0.7243, 0.7511, 0.7868], ["Tb", 0.0925, 0.6212, 0.5178], ["O", 0.4501, 0.0179, 0.817], ["Tb", 0.6236, 0.4938, 0.6251], ["Tb", 0.5682, 0.8588, 0.6235], ["Si", 0.1469, 0.4562, 0.5866], ["O", 0.4751, 0.9702, 0.4853], ["O", 0.1824, 0.2394, 0.483], ["Si", 0.5093, 0.7206, 0.9036], ["O", 0.2175, 0.8256, 0.5847], ["O", 0.1281, 0.3136, 0.5738], ["Tb", 0.8525, 0.0267, 0.7401], ["O", 0.9712, 0.0291, 0.6863], ["Tb", 0.3497, 0.6351, 0.6025], ["O", 0.1705, 0.337, 0.7091], ["O", 0.6265, 0.1562, 0.9851], ["Tb", 0.8973, 0.0651, 0.8415], ["O", 0.0317, 0.192, 0.8695], ["Tb", 0.0326, 0.835, 0.6769], ["Tb", 0.9365, 0.7759, 0.7984], ["Tb", 0.2668, 0.9923, 0.7949], ["O", 0.9882, 0.3792, 0.8139], ["O", 0.2109, 0.4849, 0.6312], ["Si", 0.9832, 0.3307, 0.8624], ["O", 0.3623, 0.2196, 0.8781], ["Tb", 0.5177, 0.8312, 0.8127], ["O", 0.4816, 0.7686, 0.5636], ["Tb", 0.4053, 0.4048, 0.9056], ["Tb", 0.1207, 0.1519, 0.6784], ["Tb", 0.01, 0.2252, 0.5152], ["Tb", 0.3497, 0.4053, 0.676], ["Tb", 0.5755, 0.2136, 0.7205], ["O", 0.6321, 0.7747, 0.8837], ["O", 0.7156, 0.1067, 0.8708], ["O", 0.449, 0.572, 0.6571], ["O", 0.7797, 0.9926, 0.9522], ["Tb", 0.5521, 0.1805, 0.8431], ["O", 0.6476, 0.0317, 0.5944], ["O", 0.5213, 0.5767, 0.9063], ["O", 0.9368, 0.6537, 0.6685], ["O", 0.1219, 0.6158, 0.4458], ["Tb", 0.4293, 0.4445, 0.7868], ["O", 0.0488, 0.6145, 0.7751], ["Si", 0.2435, 0.2734, 0.7487], ["O", 0.582, 0.2578, 0.5554], ["O", 0.4045, 0.7748, 0.8725], ["Tb", 0.4903, 0.1618, 0.6115], ["O", 0.8333, 0.1715, 0.7871], ["O", 0.6959, 0.7443, 0.4843], ["O", 0.4394, 0.3142, 0.9688], ["O", 0.727, 0.9358, 0.677], ["O", 0.8737, 0.8853, 0.4538], ["O", 0.5269, 0.6277, 0.7871], ["O", 0.349, 0.8278, 0.7735], ["O", 0.2043, 0.132, 0.7463], ["Tb", 0.8126, 0.817, 0.9152], ["O", 0.6366, 0.0243, 0.7479], ["Tb", 0.708, 0.5042, 0.8893], ["O", 0.1293, 0.1449, 0.9796], ["Tb", 0.6075, 0.6363, 0.5296], ["O", 0.5189, 0.044, 0.6763], ["O", 0.7312, 0.5238, 0.8188], ["O", 0.025, 0.0336, 0.4867], ["O", 0.2506, 0.489, 0.9458], ["O", 0.7668, 0.2104, 0.6938], ["Tb", 0.4339, 0.3734, 0.5292], ["Si", 0.6731, 0.6129, 0.7837], ["Si", 0.2238, 0.1994, 0.5834], ["O", 0.3756, 0.3734, 0.4554], ["O", 0.004, 0.4544, 0.4839], ["O", 0.4736, 0.7723, 0.9519], ["O", 0.1214, 0.6724, 0.8729], ["O", 0.2423, 0.5131, 0.5514], ["O", 0.9187, 0.3871, 0.717], ["O", 0.6418, 0.6415, 0.9868], ["Tb", 0.8159, 0.3651, 0.779], ["O", 0.9875, 0.9657, 0.7884], ["O", 0.523, 0.3133, 0.6568], ["Tb", 0.227, 0.8228, 0.8982], ["O", 0.2664, 0.211, 0.6326], ["Tb", 0.7013, 0.1224, 0.532], ["O", 0.8549, 0.6221, 0.9095], ["Tb", 0.0154, 0.933, 0.5557], ["Tb", 0.1531, 0.5118, 0.8257], ["O", 0.2442, 0.7667, 0.4929], ["O", 0.3833, 0.9864, 0.5972], ["O", 0.8445, 0.3432, 0.877]]}, "definitions": "The barrier for holes is the channel's valence edge less the insulator's, and that for electrons is the insulator's conduction edge less the channel's. By our own rule, the glass's valence edge passes over one filled level for every 20 anions, which in oxides usually puts it 0.2 to 0.7 eV under the highest, and with nitrogen can put it further. Its conduction edge passes over up to as many empty levels that are spread over fewer than ten atoms.", "run_times": ["r²SCAN and HSE06 on the channel's crystal in our DFT code (8 atoms): 40 s on 16 vCPUs (AMD EPYC).", "melt, quench and vibrations of the glass with PET-MAD, 6 runs (104 atoms): 1,886 to 2,023 s each on 4 vCPUs (AMD EPYC).", "r²SCAN relaxation of the glass in our DFT code, 6 runs (104 atoms): 145 to 637 s each on 16 vCPUs (AMD EPYC, Intel Xeon).", "levels of the glass in our DFT code, once with HSE06 and twice with dielectric-dependent PBE0, 6 runs (104 atoms): 287 to 531 s each on 16 vCPUs (Intel Xeon).", "melt and quench of the insulator on the channel with PET-MAD, 10 runs (221 atoms): 1,000 to 1,328 s each on 16 vCPUs (AMD EPYC).", "r²SCAN relaxation of the stack in our DFT code, 10 runs (221 atoms): 140 to 437 s each on 16 vCPUs (AMD EPYC, Intel Xeon)."]}